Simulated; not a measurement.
{"series": "Capture at the levels of O_i–O_i in α-Al₂O₃", "what_changes": "the charge", "about": "These values are gathered from the members' own records, and the series may have further members that aren't given here. A pair of members is compared in the methods that have both. The methods disagree on it if two put it in opposite orders, each by more than any stated margin, and it's otherwise too close to tell if one is within that margin. Signs are counted likewise. A percentage is null where the mean size is within the margin. Agreement between methods doesn't show that they're right.", "quantities": [{"quantity": "the level above the valence band, in eV", "methods_and_checks": ["DFT, in supercells of 120 to 224 sites, with the screened hybrid HSE06, r²SCAN with 1/ε∞ of exact exchange (DD-r²SCAN), the middle-range hybrid HISS and plain r²SCAN. Each has its own band edges and its own curves, along the line between the two charges' minima. A small v is a vacancy. HSE06's levels passed their lab check, missing 55 measured ones, mostly in Si, Ge and GaN, by 0.13 eV on average (10% of the gap), while HISS's and r²SCAN's failed it. HSE06's differences within a host missed by 0.14 eV, nearly their own mean size, its only three in oxides were about 0.4 eV too shallow, and no gate oxide or silicon nitride was checked."], "members": [{"member": "(+2/+1)", "note": "Its own record has further notes.", "HSE06": 0.97, "DD-r²SCAN": 2.04, "HISS": 1.5, "r²SCAN": 0.3}, {"member": "(-1/-2)", "note": "-1 is never the stable charge. Its own record has further notes.", "HSE06": 3.48, "DD-r²SCAN": 4.47, "HISS": 3.93, "r²SCAN": 2.82}, {"member": "(-2/-3)", "note": "-3 is never the stable charge. Its own record has further notes.", "HSE06": 5.11, "DD-r²SCAN": 6.1, "HISS": 5.86, "r²SCAN": 4.07}], "agreement": {"margin": 0.03, "all methods": {"on_each_member's_sign": {"disagree": 0}, "on_each_pair's_order": {"disagree": 0}}, "DD-r²SCAN against HSE06": {"on_each_member's_sign": {"disagree": 0}, "on_each_pair's_order": {"disagree": 0}, "mean_difference": 1.02, "mean_absolute_difference_as_percent_of_the_mean_size": 31.9, "mean_absolute_difference_in_changes_between_members_as_percent_of_their_mean_size": 1.9}, "HISS against HSE06": {"on_each_member's_sign": {"disagree": 0}, "on_each_pair's_order": {"disagree": 0}, "mean_difference": 0.577, "mean_absolute_difference_as_percent_of_the_mean_size": 18.1, "mean_absolute_difference_in_changes_between_members_as_percent_of_their_mean_size": 7.2}, "r²SCAN against HSE06": {"on_each_member's_sign": {"disagree": 0}, "on_each_pair's_order": {"disagree": 0}, "mean_difference": -0.79, "mean_absolute_difference_as_percent_of_the_mean_size": 24.8, "mean_absolute_difference_in_changes_between_members_as_percent_of_their_mean_size": 9.2}}}, {"quantity": "the mean of the two charges' relaxation energies, in eV", "methods_and_checks": ["DFT, in supercells of 120 to 224 sites, with the screened hybrid HSE06, r²SCAN with 1/ε∞ of exact exchange (DD-r²SCAN), the middle-range hybrid HISS and plain r²SCAN. Each has its own band edges and its own curves, along the line between the two charges' minima. A small v is a vacancy. These missed their lab check: 20 in HSE06, mostly in GaN, were too large by 0.17 eV on average (53% of their mean), as an offset and not a factor, though changes within a host were good to 28%."], "members": [{"member": "(+2/+1)", "note": "Its own record has further notes. r²SCAN's rests on an extended curve.", "HSE06": 1.62, "DD-r²SCAN": 1.91, "HISS": 1.88, "r²SCAN": 1.33}, {"member": "(-1/-2)", "note": "-1 is never the stable charge. Its own record has further notes.", "HSE06": 2.41, "DD-r²SCAN": 2.68, "HISS": 2.67, "r²SCAN": 2.13}, {"member": "(-2/-3)", "note": "-3 is never the stable charge. Its own record has further notes. HSE06's, DD-r²SCAN's, HISS's and r²SCAN's rest on an extended curve.", "HSE06": 4.14, "DD-r²SCAN": 4.56, "HISS": 4.7, "r²SCAN": 3.53}], "agreement": {"margin": 0.03, "all methods": {"on_each_member's_sign": {"disagree": 0}, "on_each_pair's_order": {"disagree": 0}}, "DD-r²SCAN against HSE06": {"on_each_member's_sign": {"disagree": 0}, "on_each_pair's_order": {"disagree": 0}, "mean_difference": 0.327, "mean_absolute_difference_as_percent_of_the_mean_size": 12.0, "mean_absolute_difference_in_changes_between_members_as_percent_of_their_mean_size": 6.0}, "HISS against HSE06": {"on_each_member's_sign": {"disagree": 0}, "on_each_pair's_order": {"disagree": 0}, "mean_difference": 0.36, "mean_absolute_difference_as_percent_of_the_mean_size": 13.2, "mean_absolute_difference_in_changes_between_members_as_percent_of_their_mean_size": 11.9}, "r²SCAN against HSE06": {"on_each_member's_sign": {"disagree": 0}, "on_each_pair's_order": {"disagree": 0}, "mean_difference": -0.393, "mean_absolute_difference_as_percent_of_the_mean_size": 14.4, "mean_absolute_difference_in_changes_between_members_as_percent_of_their_mean_size": 13.1}}}, {"quantity": "the classical barrier to capturing an electron, in eV, where the level is in the gap and the curves give one under 2.5", "methods_and_checks": ["DFT, in supercells of 120 to 224 sites, with the screened hybrid HSE06, r²SCAN with 1/ε∞ of exact exchange (DD-r²SCAN), the middle-range hybrid HISS and plain r²SCAN. Each has its own band edges and its own curves, along the line between the two charges' minima. A small v is a vacancy. These missed their lab check: half of 16 in HSE06 were 0.12 to 2.3 eV where the measured activation energy is under 0.09, so a high one doesn't show that the real capture is slow."], "members": [{"member": "(+2/+1)", "note": "Its own record has further notes. HSE06's is over 2.5."}, {"member": "(-1/-2)", "note": "-1 is never the stable charge. Its own record has further notes."}, {"member": "(-2/-3)", "note": "-3 is never the stable charge. Its own record has further notes. DD-r²SCAN's rests on an extended curve.", "DD-r²SCAN": 0.08}]}]}